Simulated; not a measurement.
{"formula": "Cs2KNp2O7", "space_group": "P-1", "property": "magnetic ordering temperature, exchange couplings and magnons", "method": {"name": "r²SCAN+U (U = 1 eV on Np) fit to collinear orders' energies, with a classical Monte Carlo", "program": "The DFT code and UppASD 6.0.2", "known_error": "Our tests had too few crystals with such spins to give its error."}, "notes": ["The couplings are from the energies of collinear orders, with the relaxed crystal held. 26 runs were made, in cells of up to 48 atoms. The k-meshes have 12 to 24 points.", "The Curie–Weiss temperature is much rougher than an ordering temperature, and can have the wrong sign where couplings compete.", "With a U the couplings and magnons may still be too strong. Classical spins order too low, which can hide that in the temperature.", "An element's sites are numbered as they come in the structure.", "The remaining notes are on the crystal's structure and ground state.", "The ground state's moments on neptunium are the spins alone, without the orbital moments that spin–orbit coupling brings. The real moments on neptunium, and their order, may be quite different, or they may vanish.", "With spin–orbit coupling a gap in r²SCAN+U is usually too narrow, so it needn't be nearer the real one than the gap without.", "r²SCAN+U can choose the wrong magnetic order, or give one to a crystal that really has none.", "With a U, an order of the f orbitals can distort a crystal far more than it really does."], "caution": "Some of these results are doubtful; see the notes after them.", "values": {"neel_temperature_K": null}, "structure": {"cell": {"a": 6.139, "b": 6.142, "c": 12.184, "alpha": 89.86, "beta": 75.55, "gamma": 89.97}, "sites": [["Cs", "2i", 0.0584, 0.2504, 0.3819], ["Cs", "2i", 0.4404, 0.2494, 0.6197], ["K", "2i", 0.2494, 0.2494, 0.0001], ["Np", "2i", 0.159, 0.7505, 0.1809], ["Np", "2i", 0.3397, 0.7496, 0.8214], ["O", "2i", 0.0754, 0.7505, 0.3482], ["O", "2i", 0.0768, 0.4868, 0.8241], ["O", "2i", 0.0779, 0.0105, 0.8242], ["O", "2i", 0.2531, 0.7515, 0.9908], ["O", "2i", 0.3993, 0.9884, 0.1759], ["O", "2i", 0.4008, 0.5116, 0.176], ["O", "2i", 0.4232, 0.7473, 0.6591]], "relaxed_in": "r²SCAN+U (U = 1 eV on Np)", "starting_structure": "a calculated one from the Alexandria database"}, "ground_state": {"method": "r²SCAN+U", "program": "dft", "energy_above_hull_meV_per_atom": 31, "magnetic_order": "antiferromagnetic"}, "notes_on_the_results": {"notes": ["Because of the f moments of Np, none of the figures below is given as a value.", "They are fitted to E = −Σ J e·e over pairs of unit vectors, so a positive J favours parallel spins. There are 8 couplings, out to 8.1 Å, which take in those of longer bonds. Of the couplings, 4 are too small to tell from none, and taken as none. The fit has no separate term for 15 bonds within that reach, the shortest at 6.05 Å, so their couplings are either missing or taken in by others. The fit misses the energies by 0.20 meV per spin, where those energies span 13 meV per spin. So large a misfit could hide weak couplings that matter, so the results are rough. The spins are Np1 1.0 and Np2 2.0 μB, by the orders' net moments. Spin–orbit coupling is left out, and the functional describes the f moments of Np badly, so what follows may be far from the truth.", "The chief couplings in meV, each with the first atom's number of such neighbours and how their spins lie: Np1–Np2 −10.1 (1 at 4.24 Å, opposed), +1.9 (1 at 4.34 Å, parallel), +0.6 (1 at 4.34 Å, parallel), +0.47 (1 at 4.34 Å, parallel).", "All of one atom's couplings add up to: Np1 +13.0, Np2 +13.0 meV. In such a sum each counts as positive where it favours this order. In the model, parallel spins lie 10 meV per spin above this order, with the structure held.", "In the model this order is stable against every small turn, so no spiral, canting or other order lies lower.", "In a classical Monte Carlo (UppASD) it orders at 6.1 K, against 50 K in mean field. In one direction its order has next to no stiffness, since its layers or chains are hardly coupled or since couplings cancel, and a lone layer or chain of such spins never quite orders. So the Monte Carlo's figure is only an estimate: the temperature at which the order spreads across the finite sample that was simulated, or across one of its layers. Whether and where the real crystal orders would depend on its anisotropy and on quantum fluctuations, which are left out. The Curie–Weiss temperature is −22 K for these classical spins.", "Magnons, by UppASD's linear spin-wave theory without anisotropy: their band is 22 meV wide, and long waves travel at 2.5 km/s in the fastest direction. The long waves' speed in the slowest direction couldn't be settled.", "With the same couplings, quantum spins that all had one S would have mean-field and Curie–Weiss temperatures (S + 1)/S times as large as these classical ones. But the model's moments differ in size, and if the real spins do too, no such factor holds.", "The remaining notes are on the crystal's structure and ground state.", "The crystal's structure is within 0.1 Å of space group Cmcm.", "The crystal's relaxation began in space group I4/mmm with 12 atoms in the primitive cell, and didn't keep that symmetry."]}, "run_times": {"this_property": ["r²SCAN+U single point, 26 runs (spin-polarised): from 41 s to 31 min (both of those: 48 atoms, 12 k-points) on 16 vCPUs, summing to 4.2 h.", "UppASD, classical Heisenberg Monte Carlo temperature scan with the model's ground state and spin waves (4 spins and 8 couplings per cell, supercells of some thousands of spins): 41 s on 16 vCPUs (AMD EPYC).", "Together these used 67 vCPU-hours."]}}